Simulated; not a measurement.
{"formula": "MgCo2(PO4)2F2", "space_group": "P-1", "property": "magnetic ordering temperature, exchange couplings and magnons", "method": {"name": "r²SCAN+U (U = 2.3 eV on Co) fit to collinear orders' energies, with a classical Monte Carlo", "program": "The DFT code and UppASD 6.0.2", "known_error": "On oxides and fluorides with a U it was mostly too low, and came within a quarter of the measured ordering temperature for 7 of 9 in our first test but only 1 of 11 in a second, where it gave 0.1 to 2 times the measured one, and it was far too high for a ferromagnetic iodide."}, "notes": ["These values belong to the calculated collinear order, which may well not be the real one, and another order would have others.", "The couplings are from the energies of collinear orders, with the relaxed crystal held. 27 runs were made, in cells of up to 30 atoms. The k-meshes have 30 to 60 points.", "The magnons are from linear spin-wave theory without anisotropy.", "The Curie–Weiss temperature is much rougher than an ordering temperature, and can have the wrong sign where couplings compete.", "A coupling's neighbours are the number of such pairs that an atom of its first site has, on average.", "With the same couplings, quantum spins S would have mean-field and Curie–Weiss temperatures (S + 1)/S times as large as these classical ones.", "With a U the couplings and magnons may still be too strong. Classical spins order too low, which can hide that in the temperature.", "An element's sites are numbered as they come in the structure.", "The remaining notes are on the crystal's structure and ground state.", "In our tests on oxides, the gap in r²SCAN with a U missed measured ones by 0.5 eV on average, and was about as often too wide as too narrow.", "r²SCAN+U can choose the wrong magnetic order, or give one to a crystal that really has none."], "caution": "Some of these results are doubtful; see the notes after them.", "values": {"neel_temperature_K": 85, "mean_field_temperature_K": 119, "curie_weiss_temperature_K": -121, "model_keeps_the_order": true, "magnon_bandwidth_meV": 17, "fastest_magnon_speed_km_per_s": 8.2, "slowest_magnon_speed_km_per_s": 4.4, "mean_spins_with_what_they_induce_μB": {"Co1": 4.0, "Co2": 4.0}, "chief_couplings": [{"pair": "Co1–Co2", "distance_Å": 3.68, "neighbours": 2, "spins": "opposed", "J_meV": -7.53}, {"pair": "Co1–Co2", "distance_Å": 5.11, "neighbours": 2, "spins": "parallel", "J_meV": -0.92}, {"pair": "Co1–Co2", "distance_Å": 5.31, "neighbours": 2, "spins": "parallel", "J_meV": 0.83}, {"pair": "Co1–Co2", "distance_Å": 6.22, "neighbours": 2, "spins": "opposed", "J_meV": -3.21}, {"pair": "Co1–Co1", "distance_Å": 5.09, "neighbours": 2, "spins": "opposed", "J_meV": -4.02}, {"pair": "Co1–Co1", "distance_Å": 5.32, "neighbours": 2, "spins": "opposed", "J_meV": -0.42}, {"pair": "Co1–Co1", "distance_Å": 7.23, "neighbours": 2, "spins": "parallel", "J_meV": 0.01}, {"pair": "Co1–Co1", "distance_Å": 7.31, "neighbours": 2, "spins": "opposed", "J_meV": -0.02}, {"pair": "Co1–Co1", "distance_Å": 7.36, "neighbours": 2, "spins": "parallel", "J_meV": -0.04}, {"pair": "Co2–Co2", "distance_Å": 5.09, "neighbours": 2, "spins": "opposed", "J_meV": 0.02}, {"pair": "Co2–Co2", "distance_Å": 5.32, "neighbours": 2, "spins": "opposed", "J_meV": -5.06}, {"pair": "Co2–Co2", "distance_Å": 7.31, "neighbours": 2, "spins": "opposed", "J_meV": -0.05}]}, "structure": {"cell": {"a": 5.094, "b": 5.324, "c": 7.232, "alpha": 110.72, "beta": 108.3, "gamma": 92.15}, "sites": [["Mg", "1a", 0, 0, 0], ["Co", "1c", 0, 0.5, 0], ["Co", "1f", 0.5, 0, 0.5], ["P", "2i", 0.384, 0.5895, 0.7406], ["O", "2i", 0.1777, 0.6695, 0.8643], ["O", "2i", 0.3138, 0.3112, 0.0918], ["O", "2i", 0.3326, 0.2782, 0.6393], ["O", "2i", 0.3361, 0.7322, 0.5897], ["F", "2i", 0.1468, 0.8692, 0.2336]], "relaxed_in": "r²SCAN+U (U = 2.3 eV on Co)", "starting_structure": "a calculated one from the Materials Project"}, "ground_state": {"method": "r²SCAN+U", "program": "dft", "energy_above_hull_meV_per_atom": 77, "magnetic_order": "antiferromagnetic", "kind_of_order_is_decided_in_this_method": false}, "notes_on_the_results": {"notes": ["They are fitted to E = −Σ J e·e over pairs of unit vectors, so a positive J favours parallel spins. There are 16 couplings, out to 7.4 Å, which take in those of longer bonds. Of the couplings, 4 are too small to tell from none, and taken as none. The fit has no separate term for one bond within that reach, at 7.27 Å, so its coupling is either missing or taken in by others. The fit misses the energies by 0.01 meV per spin, where those energies span 31 meV per spin.", "All of one atom's couplings add up to: Co1 +30.2, Co2 +31.5 meV. In such a sum each counts as positive where it favours this order. In the model, parallel spins lie 31 meV per spin above this order, with the structure held.", "In the model this order is stable against every small turn, so no spiral, canting or other order lies lower.", "The remaining notes are on the crystal's structure and ground state.", "Learned potentials relaxed some other structures of this formula and put them higher, and DFT didn't calculate them, so one may still be lower."]}, "run_times": {"this_property": ["r²SCAN+U single point, 27 runs (spin-polarised): from 8 s (15 atoms, 60 k-points) to 24 s (30 atoms, 30 k-points) on 16 vCPUs (AMD EPYC), summing to 6.8 min.", "UppASD, classical Heisenberg Monte Carlo temperature scan with the model's ground state and spin waves (4 spins and 32 couplings per cell, supercells of some thousands of spins): 25 s on 16 vCPUs (AMD EPYC).", "Together these used 1.9 vCPU-hours."]}}